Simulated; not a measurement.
{"formula": "Y2Al3Ge2", "space_group": "C2/m", "property": "optical response and colour of a metal", "method": {"name": "r²SCAN", "program": "dft", "known_error": "In our tests on 21 metals, its reflectance near 633 nm missed the measured one by 4 percentage points in the median, but by 19 to 28 in copper, TiN and AuAl₂, and in an earlier test by 38 in VN."}, "notes": ["The spectrum is that of independent particles, without local fields or spin–orbit coupling. The free electrons' damping isn't calculated, but taken as 0.1 eV. The transitions between bands are smeared by 0.1 eV, and their lifetimes, which would smooth peaks and dips, are left out.", "A reflectance is a flat surface's at normal incidence, and the colour is that of its mirror reflection in daylight. They and ε are means over polarisations. The film is free-standing and has that mean ε, and the sunlight is AM1.5G. The sphere is far smaller than the wavelength, and a value for a range is a mean over photon energy. The dip is the lowest clear local minimum from 390 to 750 nm, and its place is only rough.", "The lowest plasmon is taken as the first energy at which ε₁ rises through zero with an ε₂ under 2, or under 5 if that zero is sharp. The strongest peak of energy loss can lie far higher. Over 8 eV ε₁ often grazes zero, so the plasmon can be many eV wide, and another zero could have counted. Its energy hasn't been tested against measurement."], "values": {"unscreened_plasma_energy_of_free_electrons_eV": 4.35, "least_unscreened_plasma_energy_over_polarisations_eV": 3.81, "polarisation_of_plasmon_and_onset": "in the direction in which the crystal conducts best", "lowest_plasmon_eV": 15.36, "interband_onset_eV": null, "reflectance_percent": {"450 nm": 60, "550 nm": 57, "633 nm": 57, "650 nm": 57}, "permittivity_at_633_nm": {"ε1": 4.3, "ε2": 28}, "dip_in_reflectance": {"wavelength_nm": 740, "reflectance_percent": 56}, "interband_ε2": {"0.5 eV": 37, "0.75 eV": 42, "1 eV": 36, "1.25 eV": 32, "1.5 eV": 28, "2 eV": 28, "3 eV": 19, "5 eV": 8.4}, "colour_CIELAB": {"L*": 80, "a*": 0, "b*": -2, "C*": 2}, "sunlight_absorbed_by_an_opaque_piece_percent": 40, "daylight_through_a_10_nm_film_percent": 16, "width_of_hyperbolic_range_eV": 0.0, "absorption_of_a_small_sphere_in_water_um2_per_um3": {"400 to 700 nm": 11, "700 to 1350 nm": 4.4}, "mean_interband_ε2_from_800_to_2500_nm": 35}, "structure": {"cell": {"a": 10.268, "b": 4.056, "c": 6.75, "beta": 100.3}, "sites": [["Y", "4i", 0.3829, 0, 0.6834], ["Al", "2a", 0, 0, 0], ["Al", "4i", 0.3042, 0, 0.124], ["Ge", "4i", 0.0989, 0, 0.6421]], "relaxed_in": "r²SCAN", "starting_structure": "a calculated one from the Alexandria database"}, "ground_state": {"method": "r²SCAN", "program": "dft", "energy_above_hull_meV_per_atom": 37, "magnetic_order": "none"}, "notes_on_the_results": {"notes": ["The free electrons' plasma energy is 4.35 eV (4.9 at 36° from a, 4.3 along b and 3.8 at 26° from c). The plasmon is given for light polarised in the direction in which the crystal conducts best. That polarisation's ε₁ first rises through zero at 1.03 eV, but with an ε₂ of 37 that is too damped to count as a plasmon. The lowest zero that is sharp, or has little loss, is the plasmon at 15.36 eV.", "Up to 8 eV, the mean ε₂ of the transitions between bands has a local peak of 43 at 0.8 eV. For light polarised in the direction in which the crystal conducts best, the ε₂ of the transitions between bands is already over 1 at 0.3 eV, the lowest energy that is looked at, so no onset is given. A clear window, in which it stays under 1 just above the plasmon, is looked for only where the plasmon lies under 5 eV.", "At 633 nm, depending on the polarisation, the reflectance runs from 53 to 59%, a contrast of 6 points.", "The absorption of a small sphere of it in water has no strong, clear peak between 0.5 and 5 eV, but rises to 56 μm² per μm³ by 5 eV. The sphere's plasmon needs ε₁ near −3.5 and a small ε₂.", "From 0.54 eV to 1.36 eV, ε₁ is negative for one polarisation and positive for another, and that is the widest of several such stretches. But to count as hyperbolic it has to be larger in size than ε₂ in both, and no such range is 0.05 eV wide. Within that stretch it comes nearest at 0.64 eV, where ε is −18 + 49i at 37° from a and 13 + 36i at 26° from c."]}, "run_times": {"this_property": ["r²SCAN single point with independent-particle optics (7 atoms, 576 k-points, 81 bands, k·p interpolation between the k-points): 84 s on 4 vCPUs (AMD EPYC)."]}}